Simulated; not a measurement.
{"formula": "Cs2Si2Se5", "space_group": "C2/c", "property": "band gap", "method": {"name": "HSE06, without phonons or spin–orbit coupling, but for the values that name the coupling", "program": "dft", "known_error": "In our tests on 150 semiconductors to which it gave 1 to 4 eV, HSE06 missed the measured gap by 0.3 eV on average, and was up to about 1 eV too narrow in ionic ones."}, "notes": ["Coordinates of k are in the reciprocal axes of the conventional cell."], "structure": {"cell": {"a": 16.11, "b": 16.287, "c": 9.711, "beta": 107.66}, "sites": [["Cs", "8f", 0.135, 0.0704, 0.1424], ["Cs", "8f", 0.1517, 0.3638, 0.3802], ["Si", "8f", 0.0634, 0.2049, 0.6217], ["Si", "8f", 0.1059, 0.3682, 0.8994], ["Se", "4e", 0, 0.5494, 0.25], ["Se", "4e", 0, 0.8815, 0.25], ["Se", "8f", 0.0442, 0.2833, 0.0313], ["Se", "8f", 0.114, 0.1309, 0.4777], ["Se", "8f", 0.1715, 0.2842, 0.7698], ["Se", "8f", 0.2054, 0.4411, 0.0525]], "relaxed_in": "r²SCAN+rVV10", "starting_structure": "a calculated one from the Materials Project"}, "values": {"band_gap_eV": 3.54, "gap_type": "direct", "valence_top_at": "Γ", "conduction_bottom_at": "Γ", "least_direct_gap_eV": 3.54, "band_gap_with_spin_orbit_eV": 3.52}, "ground_state": {"method": "r²SCAN+rVV10", "program": "dft", "energy_above_hull_meV_per_atom": 0, "band_gap_eV": 3.01, "magnetic_order": "none"}, "notes_on_the_results": {"notes": ["The valence bands are as high at a point near k = (0.13, 0, −0.4), to within 0.01 eV.", "The gap with spin–orbit coupling is HSE06's, less the 0.02 eV that the coupling takes from the gap in r²SCAN on this structure."]}, "run_times": {"this_property": ["HSE06 single point with band energies (36 atoms, 3 k-points, bands at 7 k-points): 41 s on 32 vCPUs (AMD EPYC).", "r²SCAN single point, 2 runs (36 atoms): 9 s (12 k-points) and 66 s (36 k-points) on 16 vCPUs (AMD EPYC).", "r²SCAN single point with band energies, 2 runs (36 atoms, 12 k-points): 20 s (bands at 17 k-points) and 48 s (bands at 50 k-points) on 16 vCPUs.", "r²SCAN+SOC single point with band energies (36 atoms, 12 k-points, with a search for the band edges over many further k-points): 60 s on 16 vCPUs (AMD EPYC).", "Together these used 76 vCPU-minutes.", "Of these, the runs added for a study of the band edges with spin–orbit coupling (methods run: r²SCAN, r²SCAN+SOC) used 54 vCPU-minutes.", "A calculation may also rest on runs that weren't added for it."]}}